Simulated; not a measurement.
{"material": "amorphous Ge₄₇Sb₂₁Te₃₂", "family": "selector and phase-change alloys", "design": {"base": "Ge", "second": "Te", "second_percent": 32, "third": "Sb", "third_percent": 21, "fourth": null, "fourth_percent": 0}, "nominal_atomic_percent": {"Ge": 47.0, "Sb": 21.0, "Te": 32.0}, "method": "One cell of this glass, which learned potentials quenched from the melt and DFT then relaxed. One cell's values scatter about the glass's. The melts were cooled under a load, which was chosen to bring six trial glasses near their measured densities. So fast a quench leaves more disorder than a real glass has, and the composition may really crystallise or unmix. VASP then calculated the cells in r²SCAN+rVV10 at one k-point, without spin. A cell counts as relaxed if no force is over 0.15 eV/Å. A learned potential proposes how the ions follow a strain or a field, and directions in which it slides are pinned. That can leave one cell's modulus a fifth too high. The moduli are Voigt's averages, an upper bound. Neighbours are counted within 0.4 Å of the sum of their covalent radii but not across four-membered rings, and their means are over the atoms. The mean bond length averages each kind of bond's median. The formation energy is from the elements' crystals and molecules, whose runs had their own cutoff and k-meshes, with no correction. The electrons' responses are plain r²SCAN's. The spectrum is of independent electrons on a finer mesh, with the empty bands raised by HSE06's shift. Tauc's line is fitted where α is 100,000 to 400,000 per cm. The index is at 1550 nm, from that spectrum alone. The index leaves out the defects' absorption, below the Tauc gap or under 0.25 eV in r²SCAN. A nearly gapless cell's index can be a fifth from the others'.", "check_against_measurements": {"summary": "Against measurements on chalcogenide films and glasses, this method's mean error, and its root-mean-square error in a change, were: density 3% low and 4% (32 cases, and 1 with no value); Young's modulus 14% low and 20% (32 cases); index 7% high and 11% (18 cases); dielectric constant κ 4% high and 24% (8 cases, and 2 with no value); Tauc gap 22% low and 29% (27 cases). Over amorphous materials of all sorts, they were 1% high and 2% for 50 bond lengths, and 1% high and 13% for 53 coordination numbers. Between like materials the Tauc gap did no better than predicting no change. There were too few cases to judge dielectric constant κ. No formation energy or thermal conductivity was compared.", "properties": {"density": {"bar": "met", "least_change_taken_as_resolved": "10%"}, "Young's modulus": {"bar": "missed, with an error in a change of 20%, against a bar of 13% and 44% for predicting no change", "least_change_taken_as_resolved": "22%"}, "refractive index": {"bar": "missed, with an error in a change of 11%, against a bar of 3.5% and 22% for predicting no change", "least_change_taken_as_resolved": "13%"}, "mean bond length": {"bar": "missed, with an error in a change of 2.7% among films, against a bar of 2% and 22% for predicting no change", "least_change_taken_as_resolved": "4%"}, "mean coordination number": {"bar": "missed, with an error in a change of 13% (15% among films), against a bar of 10% and 69% for predicting no change", "least_change_taken_as_resolved": "17%"}}, "failed": {"Tauc gap, between like materials": "an error in a change of 29%, against a bar of 9% and 24% for predicting no change"}}, "atoms_in_the_cell": {"Ge": 46, "Sb": 20, "Te": 31}, "density_g_per_cm3": 5.665, "youngs_modulus_gpa": 41.195, "mean_coordination": 3.196, "mean_bond_length_angstrom": 2.674, "formation_energy_ev_per_atom": 0.095, "refractive_index": 5.323, "tauc_gap_ev": 0.322, "bulk_modulus_gpa": 28.977, "shear_modulus_gpa": 16.308, "hse06_gap_between_levels_at_gamma_ev": 0.608, "failures": ["It gave no response to a field. Its ε∞ was very uneven or far too large, as a level in the gap can make it, and is left out."], "structure_from_the_learned_potential": {"cubic_cell_side_angstrom": 14.138, "positions_angstrom": {"Ge": [[5.715, 2.636, 6.868], [3.375, 8.456, 5.651], [8.778, 0.018, 13.748], [4.258, 4.649, 7.077], [7.716, 12.728, 10.26], [7.689, 2.231, 8.328], [7.472, 5.366, 0.931], [3.976, 0.54, 2.107], [4.295, 6.005, 9.242], [13.141, 4.133, 12.582], [12.046, 12.283, 8.481], [12.63, 10.36, 4.742], [1.446, 11.093, 3.048], [10.293, 2.56, 4.864], [5.122, 11.283, 3.398], [6.961, 6.798, 5.096], [3.098, 10.836, 4.886], [10.374, 4.855, 3.84], [2.038, 5.803, 0.476], [11.596, 4.062, 8.759], [8.406, 1.648, 1.402], [10.918, 8.549, 4.936], [2.486, 8.866, 12.493], [9.739, 12.636, 3.207], [9.206, 3.754, 0.348], [11.26, 11.84, 13.682], [4.756, 0.452, 6.003], [12.147, 1.129, 1.365], [13.147, 13.926, 4.89], [12.477, 5.91, 7.505], [9.984, 2.643, 7.457], [0.198, 9.129, 1.887], [7.356, 0.501, 11.808], [8.329, 6.176, 3.145], [4.599, 3.113, 13.091], [13.005, 3.412, 0.866], [6.581, 9.027, 9.074], [2.181, 11.586, 7.134], [6.208, 1.811, 2.578], [9.711, 8.233, 7.044], [1.105, 7.555, 6.23], [10.157, 0.946, 2.917], [11.14, 4.842, 1.496], [11.923, 6.313, 5.115], [3.317, 0.251, 10.414], [1.524, 10.686, 9.444]], "Sb": [[1.251, 3.767, 2.086], [11.882, 11.434, 2.048], [7.074, 6.443, 9.613], [6.271, 10.605, 11.22], [11.373, 0.318, 13.042], [8.424, 5.876, 7.116], [6.918, 7.166, 13.183], [13.96, 13.359, 2.416], [8.197, 10.337, 7.421], [11.559, 7.481, 0.798], [11.662, 8.08, 8.818], [12.509, 10.203, 12.033], [11.141, 5.263, 11.121], [7.063, 2.967, 10.831], [9.809, 2.974, 12.023], [7.735, 10.663, 2.021], [9.579, 8.468, 2.663], [0.945, 5.779, 8.217], [13.569, 2.271, 8.729], [8.652, 11.464, 13.554]], "Te": [[5.755, 8.88, 0.909], [0.459, 13.572, 7.06], [4.31, 12.907, 8.048], [0.866, 8.337, 10.348], [7.155, 3.177, 4.674], [12.977, 2.396, 5.07], [6.762, 9.398, 5.127], [3.423, 11.162, 11.251], [4.081, 8.621, 8.214], [5.239, 4.12, 1.47], [6.48, 13.378, 4.4], [0.103, 6.556, 3.99], [7.772, 13.792, 7.876], [5.025, 13.939, 12.596], [2.626, 7.945, 1.844], [4.443, 6.107, 4.751], [2.707, 0.928, 4.404], [14.135, 6.513, 13.119], [9.884, 11.181, 10.083], [0.559, 2.507, 11.289], [13.815, 12.365, 10.605], [3.661, 5.614, 12.56], [2.402, 1.854, 0.266], [3.404, 12.102, 1.395], [13.601, 9.541, 7.177], [1.883, 3.715, 6.532], [0.656, 10.544, 13.715], [4.261, 2.635, 9.697], [11.172, 0.697, 9.028], [10.985, 12.442, 5.586], [9.643, 8.025, 12.877]]}}, "structure_relaxed_by_dft": {"cubic_cell_side_angstrom": 14.182, "positions_angstrom": {"Ge": [[5.67, 2.602, 6.894], [3.457, 8.428, 5.89], [8.755, 0.08, 13.797], [4.301, 4.695, 7.087], [7.772, 12.82, 10.308], [7.671, 2.293, 8.33], [7.512, 5.501, 1.001], [4.219, 0.286, 2.117], [4.447, 5.958, 9.343], [13.04, 4.154, 12.553], [12.238, 12.396, 8.498], [12.767, 10.407, 4.717], [1.125, 10.891, 3.262], [10.322, 2.604, 4.832], [4.834, 11.102, 3.344], [7.0, 6.944, 5.167], [2.948, 10.664, 4.919], [10.46, 4.926, 3.834], [1.98, 5.711, 0.304], [11.525, 4.134, 8.715], [8.33, 1.77, 1.397], [11.029, 8.627, 4.97], [2.339, 8.617, 12.576], [10.029, 12.684, 3.067], [9.227, 3.867, 0.358], [11.316, 11.949, 13.692], [4.773, 0.418, 5.908], [12.16, 1.122, 1.422], [13.254, 14.006, 4.893], [12.521, 5.975, 7.503], [9.956, 2.678, 7.404], [0.149, 8.878, 1.909], [7.321, 0.549, 11.847], [8.359, 6.245, 3.245], [4.715, 3.057, 13.313], [13.005, 3.405, 0.807], [6.676, 9.084, 9.177], [2.187, 11.595, 7.167], [6.139, 2.073, 2.58], [9.794, 8.302, 7.102], [1.165, 7.561, 6.392], [10.116, 1.013, 2.883], [11.239, 4.939, 1.493], [12.045, 6.382, 5.097], [3.306, 0.051, 10.262], [1.669, 10.754, 9.583]], "Sb": [[1.259, 3.69, 1.925], [12.145, 11.452, 1.943], [7.235, 6.461, 9.717], [6.366, 10.664, 11.353], [11.357, 0.381, 13.099], [8.452, 5.946, 7.185], [6.915, 7.325, 13.365], [14.096, 13.498, 2.342], [8.265, 10.411, 7.48], [11.683, 7.622, 0.774], [11.749, 8.13, 8.891], [12.55, 10.265, 12.017], [11.078, 5.387, 11.055], [7.036, 3.04, 10.861], [9.742, 3.108, 12.049], [7.985, 10.834, 2.268], [9.686, 8.516, 2.702], [0.904, 5.676, 8.269], [13.491, 2.314, 8.734], [8.699, 11.522, 13.736]], "Te": [[5.923, 9.009, 1.252], [0.546, 13.679, 7.096], [4.411, 12.83, 7.97], [0.841, 8.359, 10.266], [7.208, 3.324, 4.673], [13.018, 2.442, 5.08], [6.674, 9.54, 5.251], [3.471, 10.989, 11.585], [4.148, 8.63, 8.471], [5.18, 4.397, 1.511], [6.329, 13.274, 4.235], [0.259, 6.631, 4.088], [7.759, 13.862, 7.879], [4.962, 13.962, 12.552], [2.677, 7.887, 1.597], [4.508, 6.169, 4.78], [2.759, 0.9, 4.318], [14.088, 6.544, 13.06], [9.947, 11.301, 10.104], [0.35, 2.423, 11.331], [13.947, 12.451, 10.695], [3.357, 5.163, 12.326], [2.523, 1.74, 0.271], [3.088, 11.896, 1.477], [13.728, 9.625, 7.159], [1.923, 3.828, 6.384], [0.618, 10.426, 13.773], [4.185, 2.424, 9.444], [11.115, 0.713, 8.998], [11.083, 12.502, 5.534], [9.592, 8.053, 12.875]]}}, "run_times": ["melt and quench on a learned NEP in LAMMPS, and an anneal on PET-MAD-S 1.6, 6 runs (97 to 103 atoms): 1,006 to 2,099 s each on 4 vCPUs (AMD EPYC).", "r²SCAN+rVV10 relaxation in VASP, 6 runs (97 to 103 atoms): 560 to 1,173 s each on 16 vCPUs (AMD EPYC, Intel Xeon).", "r²SCAN response to a field in VASP (97 atoms): 3,000 s on 16 vCPUs (AMD EPYC).", "r²SCAN+rVV10 force constants in VASP (97 atoms): 620 s on 16 vCPUs (AMD EPYC).", "r²SCAN+rVV10 elastic constants in VASP, 6 runs (97 to 103 atoms): 805 to 1,610 s each on 16 vCPUs (AMD EPYC).", "HSE06 levels in VASP, 4 runs (97 to 103 atoms): 193 to 342 s each on 16 vCPUs (AMD EPYC).", "r²SCAN optical spectrum in VASP, 4 runs (97 to 103 atoms): 444 to 645 s each on 16 vCPUs (AMD EPYC, Intel Xeon).", "r²SCAN response to a field in VASP, with no result, 3 runs: 51 to 4,902 s each on 16 vCPUs (AMD EPYC, Intel Xeon)."]}